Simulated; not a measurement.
{"material": "amorphous SiO₂/largely crystalline HfO₂ with an oxide layer of 75% Ce and 25% Al", "family": "dipole layers between amorphous silica and largely crystalline hafnia", "design": {"dopant": "Al", "codopant": "Ce", "share": 75}, "added_cations_1e14_per_cm2": {"Al": 1.81, "Ce": 5.44}, "method": "Learned potentials made this structure. NEP89 quenched the two films, and PET-MAD relaxed them, and then, with every mass set to 25 u, melted the middle of the stack at 5000 K, held it at 3200 K for 4.5 ps, cooled it to 1400 K in 9 ps and then to 100 K, and relaxed it. r²SCAN at 500 eV (PAW, Γ point, dipole correction) then relaxed it for up to 12 steps, towards 0.12 eV/Å. Atoms tagged 0 stayed where the potentials put them, and those tagged 2 moved as one body. The undoped stacks' and crystalline oxides' values were calculated beforehand in the DFT code, with the same PAW files. A threshold shift is the vacuum step of a blank, which is the same stack with a layer of HfO₂, less this stack's.", "check_against_measurements": "This method missed its check: for six elements, differences between mean shifts were 0.32 V off, where 0.25 was allowed and predicting no change gives 0.44. That supports a large change's direction, and not its size. The other quantities are unchecked. Measured with Al alone, in other stacks: +40 mV for each 10¹⁴/cm² (Suarez-Segovia et al., IEEE Electron Device Letters), and +0.12 V for 0.56 nm of its oxide (Zheng et al., IEEE Transactions on Electron Devices, 2022). No measured shift was compared for Ce.", "limits": "There is no silicon channel, gate metal or fixed charge, and the layer was put at the interface by hand. The potentials have no explicit long-range electrostatics. PET-MAD's energies favour large dipoles more than r²SCAN's do, so it probably exaggerates differences between layers. The slab's free faces can set its gap. The melt's height is fixed by an assumed volume for each oxide, which the added thickness mostly repeats.", "note": "This is one small glass. Its step scatters from glass to glass by 0.6 to 1.2 V, depending on the layer, so only the mean of many is a prediction. A state's shares are as the DFT code divides it among the atoms, and another division would give other shares.", "zero_of_the_shifts": "The blank only adds HfO₂ to HfO₂, which should shift nothing, yet its vacuum step lies 0.26 ± 0.05 V from that of the stack with no layer, for an unknown cause. So the zero of these shifts is unsure by about that much, and those from the blank were mostly more negative than the measured ones.", "threshold_shift_of_all_cells_V": {"mean": -0.369, "standard_error": 0.062, "cells": 121, "mean_from_the_stack_with_no_layer": -0.102}, "r2SCAN": {"vacuum_step_hafnia_less_silica_eV": -0.397, "slab_gap_eV": 1.099, "highest_filled_state_shares": {"O": 0.93, "Si": 0.0, "Hf": 0.06, "Ce": 0.01, "Al": 0.0}, "lowest_empty_state_shares": {"O": 0.03, "Si": 0.0, "Hf": 0.0, "Ce": 0.96, "Al": 0.0}, "threshold_shift_V": -1.526, "largest_force_left_eV_per_angstrom": 0.091, "dopants": {"Al": {"effective_coordination_number": 3.97, "oxygen_bond_angstrom": 1.769, "share_of_its_oxygens_on_Si": 0.38, "share_of_its_oxygens_on_Hf": 0.5}, "Ce": {"effective_coordination_number": 4.68, "oxygen_bond_angstrom": 2.203, "share_of_its_oxygens_on_Si": 0.25, "share_of_its_oxygens_on_Hf": 0.55}}, "Si_O_Si_bridges": 42, "oxygens_on_one_Si": 12, "O_O_bonds": 0}, "structure_from_the_learned_potentials": {"cell_angstrom": [10.5, 10.5, 29.0], "elements": "O O O O O Si O Si O O O O Si O Si O Si O Si O O O O Si O Si Si Si O Si O O O Si O Si Si O Si Si O O Si O O Si O Si O O O O O O O Si Si O O O O Si O O O O O O Si O O Si O O O O Hf O Hf Hf Hf Hf O O O O O O O Hf O O O O O O Hf O Hf Hf O O O O O O Hf O O O O Hf O Hf O O O Hf O Hf O O O O Hf O O O O O Hf Hf Hf O O Hf Hf O O Hf O Hf Hf Hf O Ce O O O O Ce Ce O O O O O O Ce O Al O Ce Al Ce O O", "tags": "11101000101010011001111111101001000111111101001000110011101000000100001011211122222121222121112122121111212211212121222222112212221211111211211211111111111111111111111", "positions_angstrom": [[3.339, 2.193, 9.562], [2.705, 7.736, 9.788], [4.478, 4.091, 12.239], [7.817, 4.798, 7.878], [6.778, 5.149, 11.505], [1.522, 1.25, 6.128], [5.402, 3.393, 7.622], [4.64, 0.647, 6.259], [6.614, 2.73, 12.427], [2.52, 8.545, 5.308], [4.285, 4.783, 9.627], [1.077, 5.396, 6.608], [4.257, 0.86, 9.29], [9.558, 6.74, 7.84], [8.636, 4.002, 6.722], [7.861, 1.01, 11.214], [3.869, 7.922, 10.938], [3.071, 0.876, 6.014], [10.462, 2.067, 8.481], [0.518, 0.186, 13.298], [2.326, 1.677, 11.948], [7.354, 6.891, 9.054], [5.892, 0.432, 13.051], [8.194, 5.98, 11.608], [7.633, 9.466, 9.625], [9.943, 9.518, 12.794], [6.356, 1.247, 11.766], [1.106, 8.886, 6.025], [7.76, 7.558, 11.471], [4.436, 5.568, 5.626], [0.708, 10.421, 5.565], [0.702, 2.628, 9.82], [4.964, 9.688, 5.625], [10.241, 6.297, 6.42], [1.336, 2.779, 5.522], [9.859, 7.321, 16.882], [3.699, 4.951, 11.098], [9.378, 0.957, 9.045], [2.128, 2.558, 10.6], [8.701, 0.043, 10.222], [3.781, 6.455, 11.63], [9.118, 5.473, 10.305], [2.011, 4.146, 6.154], [9.784, 9.781, 11.164], [1.316, 8.785, 7.652], [4.153, 4.334, 8.106], [8.679, 10.064, 13.665], [5.995, 3.208, 6.097], [0.04, 7.7, 5.642], [4.352, 5.691, 7.247], [8.861, 5.71, 13.02], [1.617, 2.787, 16.965], [7.597, 3.036, 5.992], [9.241, 5.176, 5.753], [3.128, 10.178, 9.278], [6.071, 4.229, 12.632], [6.99, 8.047, 10.107], [9.753, 3.099, 7.463], [5.375, 8.181, 10.354], [5.626, 4.54, 5.232], [3.855, 8.33, 7.547], [4.02, 8.399, 5.917], [4.667, 7.1, 5.181], [5.421, 1.825, 5.493], [1.115, 1.322, 7.673], [5.337, 0.96, 10.509], [2.792, 3.655, 7.508], [5.012, 0.698, 7.843], [2.661, 8.774, 8.569], [3.067, 4.83, 5.112], [2.271, 4.142, 11.141], [8.626, 5.834, 8.808], [4.203, 2.431, 18.682], [5.993, 1.354, 16.105], [2.189, 2.045, 23.886], [0.443, 7.958, 17.925], [3.545, 9.309, 16.111], [2.229, 5.656, 20.225], [7.438, 8.442, 23.459], [2.187, 5.856, 22.364], [0.438, 8.443, 23.462], [0.438, 3.192, 23.461], [7.439, 6.969, 22.071], [9.237, 5.514, 20.213], [0.438, 9.694, 21.877], [0.469, 2.884, 14.353], [0.439, 1.721, 22.072], [5.689, 7.297, 23.885], [0.439, 4.444, 21.879], [6.779, 8.648, 16.821], [9.186, 9.736, 23.832], [5.583, 8.238, 20.37], [3.674, 5.274, 18.1], [6.177, 4.84, 14.1], [9.187, 2.045, 23.885], [9.13, 0.457, 20.253], [3.939, 8.442, 23.462], [7.437, 1.72, 22.071], [5.771, 1.256, 18.101], [5.687, 5.856, 22.363], [5.641, 0.381, 20.112], [3.797, 3.753, 15.189], [7.098, 7.53, 18.444], [3.572, 0.586, 14.565], [2.188, 7.296, 23.888], [9.258, 8.402, 19.985], [5.687, 0.607, 22.361], [9.188, 7.295, 23.887], [5.607, 5.184, 20.126], [5.087, 9.479, 17.9], [3.936, 4.442, 21.88], [0.438, 9.402, 19.725], [7.438, 9.693, 21.875], [2.225, 6.76, 18.36], [3.936, 9.692, 21.878], [3.279, 7.434, 16.762], [2.186, 9.737, 23.836], [2.187, 0.607, 22.362], [0.438, 6.97, 22.072], [9.188, 0.607, 22.36], [5.688, 2.046, 23.886], [5.687, 4.488, 23.838], [2.97, 0.159, 17.384], [0.887, 5.316, 18.048], [7.438, 3.192, 23.462], [3.938, 1.72, 22.072], [9.848, 3.189, 18.667], [3.938, 6.968, 22.075], [7.436, 4.443, 21.878], [2.185, 4.487, 23.838], [0.439, 4.445, 19.809], [9.188, 5.856, 22.362], [4.164, 9.404, 19.815], [2.003, 3.113, 19.86], [7.545, 10.277, 18.108], [2.476, 10.344, 13.117], [3.831, 4.169, 19.75], [9.187, 4.485, 23.835], [0.372, 0.417, 18.389], [8.956, 1.344, 18.462], [5.688, 9.738, 23.835], [2.124, 1.545, 18.5], [7.4, 9.071, 19.866], [3.938, 3.191, 23.463], [2.345, 8.34, 19.6], [0.016, 3.878, 16.499], [0.128, 8.093, 13.051], [2.264, 8.757, 14.548], [5.395, 9.37, 15.338], [7.238, 2.448, 18.638], [4.708, 5.43, 16.102], [2.359, 3.673, 13.773], [6.28, 7.009, 15.708], [3.422, 9.084, 11.941], [6.413, 4.784, 17.125], [8.678, 3.84, 15.218], [9.009, 5.915, 17.22], [2.289, 0.327, 20.218], [9.152, 1.586, 14.382], [2.034, 5.733, 13.973], [5.373, 0.528, 14.702], [9.381, 1.542, 16.379], [7.421, 5.171, 18.978], [1.194, 7.303, 14.228], [8.006, 5.807, 15.034], [0.164, 6.754, 15.567], [8.718, 8.319, 16.288]]}, "structure_after_r2SCAN": {"cell_angstrom": [10.5, 10.5, 29.0], "elements": "O O O O O Si O Si O O O O Si O Si O Si O Si O O O O Si O Si Si Si O Si O O O Si O Si Si O Si Si O O Si O O Si O Si O O O O O O O Si Si O O O O Si O O O O O O Si O O Si O O O O Hf O Hf Hf Hf Hf O O O O O O O Hf O O O O O O Hf O Hf Hf O O O O O O Hf O O O O Hf O Hf O O O Hf O Hf O O O O Hf O O O O O Hf Hf Hf O O Hf Hf O O Hf O Hf Hf Hf O Ce O O O O Ce Ce O O O O O O Ce O Al O Ce Al Ce O O", "tags": "11101000101010011001111111101001000111111101001000110011101000000100001011211122222121222121112122121111212211212121222222112212221211111211211211111111111111111111111", "positions_angstrom": [[3.361, 2.177, 9.557], [2.71, 7.717, 9.772], [4.456, 4.014, 12.181], [7.817, 4.798, 7.878], [6.741, 5.139, 11.484], [1.522, 1.25, 6.128], [5.402, 3.393, 7.622], [4.64, 0.647, 6.259], [6.618, 2.672, 12.276], [2.52, 8.545, 5.308], [4.272, 4.781, 9.622], [1.077, 5.396, 6.608], [4.26, 0.833, 9.286], [9.558, 6.74, 7.84], [8.636, 4.002, 6.722], [7.91, 0.928, 11.196], [3.883, 7.876, 10.915], [3.071, 0.876, 6.014], [10.462, 2.067, 8.481], [0.469, 0.038, 13.256], [2.278, 1.6, 11.91], [7.345, 6.87, 9.036], [6.01, 0.363, 13.035], [8.175, 5.94, 11.601], [7.63, 9.428, 9.584], [9.941, 9.363, 12.687], [6.393, 1.159, 11.717], [1.106, 8.886, 6.025], [7.764, 7.524, 11.454], [4.436, 5.568, 5.626], [0.708, 10.421, 5.565], [0.693, 2.605, 9.822], [4.964, 9.688, 5.625], [10.241, 6.297, 6.42], [1.336, 2.779, 5.522], [9.909, 7.017, 16.762], [3.671, 4.92, 11.09], [9.381, 0.936, 9.011], [2.129, 2.505, 10.575], [8.726, -0.018, 10.164], [3.786, 6.42, 11.626], [9.106, 5.45, 10.3], [2.011, 4.146, 6.154], [9.817, 9.69, 11.066], [1.316, 8.785, 7.652], [4.153, 4.334, 8.106], [8.651, 9.845, 13.553], [5.995, 3.208, 6.097], [0.04, 7.7, 5.642], [4.352, 5.691, 7.247], [8.825, 5.615, 13.007], [1.637, 2.396, 16.866], [7.597, 3.036, 5.992], [9.241, 5.176, 5.753], [3.111, 10.176, 9.27], [6.048, 4.14, 12.55], [6.99, 8.017, 10.093], [9.753, 3.099, 7.463], [5.378, 8.147, 10.326], [5.626, 4.54, 5.232], [3.855, 8.33, 7.547], [4.02, 8.399, 5.917], [4.667, 7.1, 5.181], [5.421, 1.825, 5.493], [1.115, 1.322, 7.673], [5.351, 0.873, 10.49], [2.792, 3.655, 7.508], [5.012, 0.698, 7.843], [2.661, 8.774, 8.569], [3.067, 4.83, 5.112], [2.255, 4.093, 11.1], [8.626, 5.834, 8.808], [4.242, 2.102, 18.612], [6.034, 1.065, 16.041], [2.222, 1.675, 23.795], [0.478, 7.618, 17.834], [3.579, 8.99, 16.032], [2.25, 5.307, 20.123], [7.471, 8.072, 23.368], [2.22, 5.486, 22.272], [0.471, 8.073, 23.37], [0.472, 2.822, 23.37], [7.472, 6.599, 21.98], [9.284, 5.162, 20.112], [0.47, 9.324, 21.786], [0.437, 2.664, 14.277], [0.472, 1.351, 21.98], [5.722, 6.927, 23.794], [0.472, 4.074, 21.787], [6.796, 8.377, 16.727], [9.219, 9.366, 23.741], [5.646, 7.876, 20.259], [3.724, 4.952, 18.027], [6.148, 4.62, 14.063], [9.22, 1.675, 23.794], [9.141, 0.074, 20.147], [3.972, 8.072, 23.371], [7.47, 1.35, 21.98], [5.803, 0.94, 18.043], [5.72, 5.486, 22.272], [5.682, 0.011, 19.999], [3.69, 3.606, 15.081], [7.137, 7.207, 18.314], [3.597, 0.391, 14.496], [2.221, 6.926, 23.796], [9.292, 8.033, 19.887], [5.72, 0.237, 22.269], [9.221, 6.925, 23.795], [5.635, 4.832, 20.033], [5.098, 9.104, 17.781], [3.969, 4.072, 21.789], [0.474, 9.044, 19.644], [7.47, 9.323, 21.784], [2.248, 6.41, 18.262], [3.969, 9.322, 21.787], [3.295, 7.099, 16.643], [2.218, 9.367, 23.744], [2.22, 0.237, 22.27], [0.471, 6.6, 21.981], [9.221, 0.238, 22.269], [5.721, 1.676, 23.795], [5.72, 4.118, 23.746], [3.016, -0.165, 17.294], [0.932, 4.948, 17.936], [7.471, 2.822, 23.37], [3.971, 1.35, 21.981], [9.898, 2.82, 18.598], [3.971, 6.599, 21.984], [7.469, 4.073, 21.787], [2.218, 4.117, 23.747], [0.488, 4.093, 19.728], [9.221, 5.486, 22.271], [4.21, 9.023, 19.738], [2.04, 2.762, 19.765], [7.57, 9.95, 18.002], [2.435, 10.184, 13.119], [3.857, 3.824, 19.677], [9.22, 4.116, 23.743], [0.4, 0.056, 18.296], [8.988, 0.991, 18.369], [5.721, 9.368, 23.743], [2.142, 1.189, 18.42], [7.456, 8.756, 19.789], [3.971, 2.822, 23.371], [2.392, 7.978, 19.498], [0.014, 3.495, 16.461], [0.141, 7.942, 12.899], [2.241, 8.554, 14.462], [5.404, 9.108, 15.205], [7.281, 2.109, 18.546], [4.726, 5.161, 16.056], [2.27, 3.519, 13.643], [6.266, 6.749, 15.624], [3.46, 9.054, 11.907], [6.515, 4.533, 16.982], [8.658, 3.502, 15.103], [9.088, 5.601, 17.113], [2.317, -0.044, 20.118], [9.065, 1.374, 14.281], [1.988, 5.579, 13.717], [5.383, 0.284, 14.64], [9.393, 1.257, 16.292], [7.458, 4.945, 18.915], [1.167, 7.118, 14.082], [7.982, 5.512, 15.039], [0.211, 6.5, 15.437], [8.743, 8.0, 16.196]]}, "run_times": ["melt and quench of 2 cells with the learned potential PET-MAD, 64 runs (167 atoms): 2,063 to 5,557 s each on 4 vCPUs (AMD EPYC, Intel Xeon).", "r²SCAN relaxation, 128 runs (167 atoms): 404 to 10,695 s each on 16 vCPUs (AMD EPYC, Intel Xeon).", "HSE06 single point, 3 runs (167 atoms): 471 to 1,102 s each on 16 vCPUs (AMD EPYC, Intel Xeon)."]}